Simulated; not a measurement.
{"formula": "InSbS3", "space_group": "C2/m", "property": "one free layer's structure and bands, and the energy to peel it off the crystal", "method": {"name": "r²SCAN+rVV10, with HSE06 for the gap that is marked so", "program": "dft", "known_error": "In our tests its exfoliation energies lay within the wide scatter of measurements for three crystals and 35% under the one measurement for a fourth, the gaps of 11 monolayers were on average a fifth narrower than tunnelling spectra give on a substrate (which itself narrows them), and the ionisation energies of three dichalcogenides were within 0.15 eV of the usual values on a substrate, so that with the narrow gaps their affinities came out 0.4 to 0.6 eV too large, while wide-gap BN's ionisation energy was 1.5 eV too small. Those tests were all without HSE06."}, "notes": ["Here k is in the reciprocal vectors of the layer's cell.", "The layer's other figures leave out spin–orbit coupling.", "The shortest contact between the crystal's layers is S–S.", "The layer was relaxed with about 14 Å of vacuum between its images, keeping its symmetry, and wasn't tested for distortions or unstable vibrations. Its cell is converged to about 0.3% by its stress, with any steps made between relaxations in fixed cells.", "The space group and the ground state are the bulk crystal's, as are the sizes of the errors in the later notes, though their warnings about the method hold for the layer too.", "The remaining notes are on the crystal's structure and ground state.", "The gap in r²SCAN+rVV10 is typically 20 to 30% too narrow, by our tests."], "caution": "Some of these results are doubtful; see the notes after them.", "values": {"exfoliation_energy_meV_per_Å2": 16.5, "exfoliation_energy_meV_per_atom": 42, "exfoliation_energy_from_a_better_stacking_meV_per_Å2": 16.7, "layer_band_gap_eV": 1.5, "layer_gap_is_direct": false, "layer_least_direct_gap_eV": 1.79, "layer_valence_top_at": "a point near k = (0.24, 0.5)", "layer_conduction_bottom_at": "Γ", "layer_band_gap_hse06_eV": 1.9, "layer_band_gap_with_spin_orbit_eV": 1.48, "layer_ionisation_energy_eV": 6.04, "layer_electron_affinity_eV": 4.54, "layer_magnetic_order": "none", "layer_thickness_between_outermost_nuclei_Å": 6.59, "layer_strain_when_freed_percent": -0.2, "layer_spacing_in_the_crystal_Å": 9.46, "shortest_contact_between_layers_Å": 3.63}, "structure": {"free_layer": {"layer_group_in_its_standard_setting": "p2/m11", "cell": {"a": 3.977, "b": 6.458, "gamma": 90.0}, "columns": ["element", "x", "y", "height_Å"], "atoms": [["In", 0.0, 0.9497, -1.992], ["In", 0.0, 0.0503, 1.992], ["Sb", 0.5, 0.4508, -1.816], ["Sb", 0.5, 0.5492, 1.816], ["S", 0.0, 0.6112, -3.293], ["S", 0.5, 0.1241, -3.186], ["S", 0.0, 0.2471, -0.314], ["S", 0.0, 0.7529, 0.314], ["S", 0.5, 0.8759, 3.186], ["S", 0.0, 0.3888, 3.293]], "relaxed_in": "r²SCAN+rVV10"}, "bulk_crystal": {"cell": {"a": 18.943, "b": 3.984, "c": 6.471, "beta": 93.37}, "sites": [["In", "4i", 0.1053, 0, 0.0679], ["Sb", "4i", 0.4043, 0, 0.4342], ["S", "4i", 0.0165, 0, 0.7559], ["S", "4i", 0.1734, 0, 0.4185], ["S", "4i", 0.3317, 0, 0.0951]], "relaxed_in": "r²SCAN+rVV10", "starting_structure": "a calculated one from the Alexandria database"}}, "ground_state": {"method": "r²SCAN+rVV10", "program": "dft", "energy_above_hull_meV_per_atom": 99, "magnetic_order": "none"}, "notes_on_the_results": {"notes": ["By an estimate from runs of rigid layers, the crystal would gain 0.2 meV/Å² by sliding its layers to another stacking.", "Where the edges lie is less sure than the gap, since other valleys may come close.", "In HSE06, by the DFT code, at the same positions and without spin–orbit coupling, the layer's gap is 1.90 eV, indirect by 0.33 eV. The crystal's gap in HSE06 is 1.70 eV.", "In the DFT code's r²SCAN+rVV10, the layer's gap is 1.48 eV with spin–orbit coupling and 1.50 eV without.", "The remaining notes are on the crystal's structure and ground state.", "The crystal lies 99 meV per atom above another structure of this formula, one from the Materials Project in space group Pnma."]}, "run_times": {"this_property": ["r²SCAN+rVV10 single point, 10 runs (10 atoms): from 8 s (15 k-points, cell with vacuum) to 17 s (72 k-points) on 4 vCPUs (AMD EPYC), summing to 2.1 min.", "r²SCAN+rVV10 relaxation in a fixed cell, 4 runs (10 atoms, 24 k-points, cell with vacuum): from 10 s to 12 s (both of those: 4 steps) on 16 vCPUs (AMD EPYC), summing to 44 s.", "r²SCAN+rVV10 single point with band energies, 4 runs (10 atoms): from 8 s (24 k-points, bands at 33 k-points, cell with vacuum) to 11 s (24 k-points, bands at 54 k-points, cell with vacuum) on 16 vCPUs (AMD EPYC), summing to 37 s.", "HSE06 single point with band energies (10 atoms, 30 k-points, bands at 5 k-points): 27 s on 32 vCPUs (AMD EPYC).", "HSE06 single point with band energies (10 atoms, 100 k-points, bands at 7 k-points): 28 s on 16 vCPUs (AMD EPYC).", "r²SCAN+rVV10+SOC single point with band energies (10 atoms, 15 k-points, bands at 15 k-points, cell with vacuum): 21 s on 16 vCPUs (AMD EPYC).", "Together these used 57 vCPU-minutes."]}}